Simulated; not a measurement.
{"reaction": "GeF4(NH3) → GeF4 + NH3", "what": "Loss of NH3 from amminetetrafluorogermanium as a neutral molecule, in the gas", "ligands": {"NH3": "ammine"}, "about": "Each species is calculated as one uncharged molecule in vacuum, in its lowest form found, whatever its form in a real solid, liquid or vapour. Molecules are chosen to fill series, and some have never been made.", "series": ["Loss of NH3 from MF4(NH3) as a neutral molecule, in the gas", "Loss of L from GeF4L as a neutral molecule, in the gas"], "method": {"program": "The DFT code, in Gaussian basis sets, with all electrons and scalar relativity (X2C).", "structures": "Shapes, conformers and spins were searched with the learned potential OrbMol-v2. The lowest few of each spin were then relaxed in PBE0-D3(BJ), which also gave the harmonic vibrations. That used x2c-TZVPPall on C and H, and the energies' basis on other atoms.", "energies": "Single points on those structures, each with a search for lower electronic states, in x2c-TZVPPall (quadruple zeta from K on) with added diffuse functions, and with no counterpoise correction. Open shells are unrestricted, and so is a singlet where that lowers it. Each species has the spin that is lowest in ωB97M-V, which is the main method. ωB97M(2) is a double hybrid.", "CCSD(T)": "On restricted Hartree–Fock orbitals, in x2c-TZVPPall, plus MP2's change on going to x2c-QZVPPall with added diffuse functions. Hf to Hg instead have cc-pwCVTZ-PP and cc-pwCVQZ-PP, with core potentials. The valence is correlated, with any shells just under it, and the rest is frozen. It isn't extrapolated to a complete basis.", "thermal_terms": "An ideal gas at 1 bar, of rigid rotors with PBE0-D3(BJ)'s unscaled harmonic vibrations. The entropy of modes under about 100 cm⁻¹ is damped by Grimme's formula. Only one conformer counts, so entropies and free energies of floppy molecules are rough. All the methods share these terms, and the spin–orbit shift.", "charges_and_bond_orders": "Intrinsic charges and spin populations come from the DFT code's own form of intrinsic atomic orbitals, and bond orders are Wiberg–Mayer indices in similar orbitals.", "spin_orbit_coupling": "Only degenerate radicals' first-order lowering is counted, from their PBE0 orbitals, or for a free atom from the DFT code's built-in PBE atom."}, "check_against_measurements": "This reaction counts as unchecked, as the check had too few cases like it. On 25 measured binding enthalpies of neutral ligands (mostly CO on transition metals, and amines and ethers on group 13), ωB97M-V is off by a mean of 13 kJ/mol (12%), and misses the marks that were set beforehand.", "check_of_the_search": "Of 139 random reactions that were searched again, with 2.5 times the effort and other random starts, 0 of 263 species and 2 of 32 saddles came out over 4 kJ/mol lower. The largest fall in a barrier was 41 kJ/mol (13%). The reaction enthalpies moved by a mean of 0.1 kJ/mol (0.04%). That leaves out 1 whose repeat hadn't ended.", "products_less_reactants": {"enthalpy_at_298_K_kJ_per_mol": {"ωB97M-V": 70.1, "PBE0-D3(BJ)": 70.3, "r²SCAN-D4": 75.7, "ωB97M(2)": 67.5, "CCSD(T)": 65.4}, "agreement": "The 5 values agree on its sign. They span 10 kJ/mol, or 15% of ωB97M-V's.", "its_parts_kJ_per_mol": {"ωB97M-V electronic energy": 79.8, "spin–orbit shift": 0.0, "PBE0-D3(BJ) zero-point energy": -13.0, "heating to 298 K": 3.2}, "PBE0-D3(BJ)_entropy_at_298_K_J_per_mol_K": 134, "ωB97M-V_Gibbs_energy_at_1_bar_kJ_per_mol": {"298 K": 30, "500 K": 2, "700 K": -25}, "D3(BJ)_dispersion's_part_of_PBE0's_value_kJ_per_mol": 6.3}, "the_broken_bond_in_PBE0-D3(BJ)": {"ligand": "NH3", "distances_Å": {"Ge–N": 2.115}, "bond_order": 0.4, "relaxed_force_constant_N_per_m": 88, "ligand's_intrinsic_charge_e": 0.28, "ligand's_Bader_charge_e": 0.17, "electronic_energy_to_part_the_unrelaxed_fragments_kJ_per_mol": 148, "their_relaxation_afterwards_kJ_per_mol": {"the rest": -67, "the ligand": -1}}, "ceilings_on_the_rate": {"method": "A rough ceiling, as no path was searched: the equilibrium constant, times the rate at which the two products would rejoin if every collision of hard spheres 5 Å across did so, and at most kT/h. A barrier to rejoining, a change of spin or the need to line up makes the real rate lower, perhaps by powers of ten. It's the forward rate alone, in the high-pressure limit, so a small molecule at a reactor's pressure can be far slower, and a surface far faster. The rates aren't checked against measurements, and an error of 10 kJ/mol changes one 8-fold at 300 °C. The methods share their entropies, whose error can be tenfold too, and isn't in the spread.", "200 °C": {"log10_of_the_rate_per_s": {"ωB97M-V": 9.3, "PBE0-D3(BJ)": 9.3, "r²SCAN-D4": 8.7, "ωB97M(2)": 9.6, "CCSD(T)": 9.8}, "spread_across_methods_in_powers_of_ten": 1.1, "in_ωB97M-V": {"set_by": "the products' parting", "ΔH_kJ_per_mol": 69, "log10_of_the_prefactor_of_exp(−ΔH/RT)_per_s": 16.9}}, "300 °C": {"log10_of_the_rate_per_s": {"ωB97M-V": 10.6, "PBE0-D3(BJ)": 10.6, "r²SCAN-D4": 10.1, "ωB97M(2)": 10.9, "CCSD(T)": 11.1}, "spread_across_methods_in_powers_of_ten": 0.9, "in_ωB97M-V": {"set_by": "the products' parting", "ΔH_kJ_per_mol": 68, "log10_of_the_prefactor_of_exp(−ΔH/RT)_per_s": 16.8}}, "400 °C": {"log10_of_the_rate_per_s": {"ωB97M-V": 11.6, "PBE0-D3(BJ)": 11.5, "r²SCAN-D4": 11.1, "ωB97M(2)": 11.8, "CCSD(T)": 11.9}, "spread_across_methods_in_powers_of_ten": 0.8, "in_ωB97M-V": {"set_by": "the products' parting", "ΔH_kJ_per_mol": 66, "log10_of_the_prefactor_of_exp(−ΔH/RT)_per_s": 16.7}}}, "species": [{"species": "GeF4(NH3)", "name": "amminetetrafluorogermanium", "formula": "H3F4GeN", "spin": "singlet", "starts_relaxed": {"by the learned potential": 32, "by DFT, until clearly higher": 1}, "in_PBE0-D3(BJ)": {"bonds_to_the_centre": [{"ligand": "F", "count": 4, "distances_Å": {"Ge–F": 1.716}, "bond_order": 0.67, "relaxed_force_constant_N_per_m": 457, "ligand's_intrinsic_charge_e": -0.54}, {"ligand": "NH3", "count": 1, "distances_Å": {"Ge–N": 2.115}, "bond_order": 0.4, "relaxed_force_constant_N_per_m": 88, "ligand's_intrinsic_charge_e": 0.28}], "angles_degrees": {"F–Ge–F": [97, 118, 119], "F–Ge–N": [83, 180]}, "centre's_charge_e": {"intrinsic": 1.93, "Bader": 2.7}, "dipole_moment_D": 6.45, "highest_filled_level_eV": -10.62, "orbital_gap_eV": 9.32, "zero_point_energy_kJ_per_mol": 129.3, "entropy_at_298_K_J_per_mol_K": 362, "strongest_harmonic_infrared_bands_[cm⁻¹,km/mol]": [[296, 126], [720, 116], [740, 321], [1250, 166], [3629, 100]], "atoms_Å": "Ge 0.000 0.000 0.000; F 0.429 -1.637 0.283; F -1.649 -0.282 -0.410; F 1.126 0.295 -1.270; F 0.365 0.588 1.578; N -0.529 2.018 -0.347; H 0.273 2.619 -0.199; H -1.269 2.299 0.285; H -0.852 2.134 -1.301"}}, {"species": "GeF4", "name": "germanium tetrafluoride", "formula": "F4Ge", "spin": "singlet", "starts_relaxed": {"by the learned potential": 16, "by DFT, until clearly higher": 3}, "in_PBE0-D3(BJ)": {"bonds_to_the_centre": [{"ligand": "F", "count": 4, "distances_Å": {"Ge–F": 1.686}, "bond_order": 0.72, "relaxed_force_constant_N_per_m": 540, "ligand's_intrinsic_charge_e": -0.51}], "angles_degrees": {"F–Ge–F": [109]}, "centre's_charge_e": {"intrinsic": 2.05, "Bader": 2.73}, "dipole_moment_D": 0.0, "highest_filled_level_eV": -12.75, "orbital_gap_eV": 10.66, "zero_point_energy_kJ_per_mol": 25.7, "entropy_at_298_K_J_per_mol_K": 303, "strongest_harmonic_infrared_bands_[cm⁻¹,km/mol]": [[265, 124], [795, 334]], "atoms_Å": "Ge 0.000 0.000 0.000; F 1.228 -0.919 -0.701; F 0.504 1.603 0.133; F -0.352 -0.608 1.533; F -1.380 -0.076 -0.965"}}, {"species": "NH3", "name": "ammonia", "formula": "H3N", "smiles": "N", "spin": "singlet"}], "run_times": ["search over shapes, conformers and spins, with the learned potential OrbMol-v2, 3 runs (4 to 9 atoms): 11 to 45 s each on 4 vCPUs (AMD EPYC).", "PBE0-D3(BJ) relaxations and vibrations, in the DFT code, 3 runs (4 to 9 atoms): 7 to 168 s each on 4 vCPUs (AMD EPYC).", "single points in four functionals, with PBE0's charges and bond orders, in the DFT code, 3 runs (4 to 9 atoms): 15 to 74 s each on 4 vCPUs (AMD EPYC).", "CCSD(T) in a triple-zeta basis, and MP2 in a quadruple-zeta one, in the DFT code (9 atoms): 56 s on 16 vCPUs (AMD EPYC).", "CCSD(T) in a triple-zeta basis, and MP2 in a quadruple-zeta one, in the DFT code (5 atoms): 12 s on 8 vCPUs (AMD EPYC).", "CCSD(T) in a triple-zeta basis, and MP2 in a quadruple-zeta one, in the DFT code (4 atoms): 3 s on 4 vCPUs (AMD EPYC).", "PBE0-D3(BJ) single points of the two unrelaxed fragments, in the DFT code (5 atoms): 9 s on 4 vCPUs (AMD EPYC)."]}